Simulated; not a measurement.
{"formula": "Pd6CuIn3", "space_group": "P2_1/m", "property": "relaxed structure and formation energy", "method": {"name": "r²SCAN", "program": "dft", "known_error": "On alloys and other crystals with few anions or none in our tests, it missed measured formation enthalpies by 0.05 eV per atom and volumes by 1.5% on average. Its competing phases and elements may have used any of our builds. Put on one zero, their energies agreed within 0.13 meV per atom in nine of ten, but about one magnetic run in fifty ended in another state."}, "notes": ["A learned potential took the relaxation's first steps, and DFT finished it. No distortion of lower symmetry was looked for, except any that an order of spins or orbitals brings, so the crystal may be unstable against one.", "The hull is built from a list of measured and predicted phases of these elements, in the same method. Most of those were relaxed by a learned potential and then loosely by DFT, which in a few left the potential's cell as it was.", "In our tests the cohesive energies of 22 transition metals missed by 0.4 eV per atom on average, and a compound carries its elements' errors in proportion.", "The states at the Fermi level are averaged over about 0.1 eV.", "A label such as Pd1 counts that element's sites, in the structure's order.", "The formation energy is relative to fcc Pd (ferromagnetic in r²SCAN, unlike the real metal; the moments lower that metal by about 10 meV per Pd atom), fcc Cu and tetragonal In.", "Our list of phases has no other structure of this formula, so none was compared."], "values": {"formation_energy_eV_per_atom": -0.459, "energy_above_hull_meV_per_atom": 58, "cohesive_energy_eV_per_atom": 4.03, "band_gap_eV": 0.0, "states_at_fermi_level_per_eV_per_atom": 0.31, "unenhanced_sommerfeld_coefficient_mJ_per_K2_per_mol_of_atoms": 0.74, "density_g_per_cm3": 10.85, "volume_Å3_per_atom": 16.02, "magnetic_order": "none", "dimensions_of_bonding": 3, "is_polar": false, "nearest_neighbours_Å": {"Pd–Cu": 2.62, "Pd–In": 2.64}, "neighbours": {"Pd1": "4 In (1 at 2.75, 1 at 2.86 and 2 at 2.95 Å) and 8 Pd at 2.77 to 2.93 Å [anticuboctahedron]", "Pd2": "5 In at 2.71 to 2.87 Å, 1 Cu at 2.74 Å and 6 Pd at 2.77 to 3.04 Å [anticuboctahedron]", "Pd3 and Pd4": "3 Cu at 2.62 to 2.74 Å, 4 In at 2.73 to 2.90 Å and 5 Pd at 2.77 to 3.04 Å [anticuboctahedron]", "Pd5": "7 In at 2.78 to 2.91 Å and 5 Pd at 2.82 to 3.00 Å [anticuboctahedron]", "Pd6": "4 In (1 at 2.64, 2 at 2.76 and 1 at 2.77 Å), 1 Cu at 2.65 Å and 7 Pd at 2.79 to 3.00 Å [anticuboctahedron]", "Cu": "8 Pd at 2.62 to 2.74 Å, 2 In at 2.88 and 2.93 Å and 2 Cu at 2.99 Å [anticuboctahedron]", "In1": "11 Pd at 2.75 to 2.95 Å and 1 In at 3.13 Å [anticuboctahedron]", "In2": "8 Pd at 2.64 to 2.87 Å, 1 Cu at 2.88 Å and 3 In (2 at 3.08 and 1 at 3.13 Å) [anticuboctahedron]", "In3": "9 Pd at 2.71 to 2.91 Å, 1 Cu at 2.93 Å and 2 In at 3.08 Å"}, "lowest_mixture_of_other_formulas": [{"formula": "Pd2In", "space_group": "Pnma", "share_of_atoms": 0.6, "formation_energy_eV_per_atom": -0.566, "structure_is_from": "the Materials Project"}, {"formula": "Pd2CuIn", "space_group": "I4/mmm", "share_of_atoms": 0.4, "formation_energy_eV_per_atom": -0.442, "structure_is_from": "OQMD"}], "energy_above_that_mixture_meV_per_atom": 58}, "structure": {"cell": {"a": 7.504, "b": 4.628, "c": 9.955, "beta": 112.08}, "sites": [["Pd", "2e", 0.0153, 0.25, 0.1775], ["Pd", "2e", 0.0146, 0.25, 0.6795], ["Pd", "2e", 0.237, 0.25, 0.483], ["Pd", "2e", 0.4326, 0.25, 0.2959], ["Pd", "2e", 0.6098, 0.25, 0.0773], ["Pd", "2e", 0.8046, 0.25, 0.8634], ["Cu", "2e", 0.6214, 0.25, 0.5776], ["In", "2e", 0.2029, 0.25, 0.9873], ["In", "2e", 0.4257, 0.25, 0.7768], ["In", "2e", 0.8376, 0.25, 0.3865]], "relaxed_in": "r²SCAN", "before_relaxation": {"source": "a calculated one from the Alexandria database", "space_group": "P2_1/m", "cell": {"a": 7.578, "b": 4.696, "c": 10.059, "beta": 111.98}, "sites": [["Pd", "2e", 0.0149, 0.25, 0.1779], ["Pd", "2e", 0.0147, 0.25, 0.6795], ["Pd", "2e", 0.2358, 0.25, 0.4827], ["Pd", "2e", 0.4311, 0.25, 0.2947], ["Pd", "2e", 0.609, 0.25, 0.077], ["Pd", "2e", 0.8056, 0.25, 0.8637], ["Cu", "2e", 0.6212, 0.25, 0.5776], ["In", "2e", 0.2025, 0.25, 0.9871], ["In", "2e", 0.426, 0.25, 0.7767], ["In", "2e", 0.8366, 0.25, 0.3862]]}}, "notes_on_the_results": {"notes": ["No lower state came from starting with parallel spins."]}, "run_times": {"relaxation_and_ground_state": ["The learned potential PET-MAD, first guess at the structure, which DFT may not use (20 atoms): 14 s on 4 vCPUs (AMD EPYC).", "r²SCAN single point (20 atoms, 36 k-points, spin-polarised): 19 s on 4 vCPUs (AMD EPYC).", "r²SCAN single point, 4 runs (20 atoms): from 5 s (96 k-points, light settings) to 17 s (288 k-points) on 16 vCPUs (AMD EPYC), summing to 44 s.", "r²SCAN relaxation, 2 runs (20 atoms): 29 s (288 k-points, 4 steps) and 84 s (120 k-points, 5 steps) on 16 vCPUs.", "r²SCAN single point with band energies (20 atoms, 140 k-points, bands at 216 k-points): 28 s on 16 vCPUs (AMD EPYC).", "Together these used 52 vCPU-minutes."]}}